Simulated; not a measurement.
{"formula": "RbK2Ag3P2", "space_group": "R-3m", "property": "effective masses", "method": {"name": "r²SCAN+rVV10 without spin–orbit coupling or phonons, as the bare bands' conductivity masses, averaged over each edge's carriers at 300 K", "program": "The DFT code and BoltzTraP2 26.3.1", "known_error": "In our tests against HSE06 with spin–orbit coupling, r²SCAN's mean masses were 8% off for the electrons of 12 semiconductors and 13% off for the holes of nine, which were mostly too light."}, "notes": ["A carrier's mass is the harmonic mean over directions.", "The distance to the next band is the least at one k-point, among the states within 0.1 eV of the edge.", "Spin–orbit coupling splits a degenerate valence top, and can make the holes' density-of-states mass lighter.", "Coordinates of k are in the reciprocal axes of the conventional cell.", "The remaining notes are on the crystal's structure and ground state.", "The gap in r²SCAN+rVV10 is typically 20 to 30% too narrow, by our tests."], "structure": {"cell": {"a": 5.901, "c": 20.834}, "sites": [["Rb", "3a", 0, 0, 0], ["K", "6c", 0, 0, 0.4069], ["Ag", "9d", 0.5, 0, 0.5], ["P", "6c", 0, 0, 0.2514]], "relaxed_in": "r²SCAN+rVV10", "starting_structure": "a calculated one, made by putting other elements into a structure from the Materials Project or the Crystallography Open Database and relaxing it with the learned potential PET-OMat"}, "values": {"electron_mass_mₑ": 0.31, "electron_masses_by_direction_mₑ": {"in the ab plane": 0.23, "along c": 0.95}, "electron_density_of_states_mass_mₑ": 0.35, "effective_density_of_conduction_states_at_300_K_per_cm3": 5.3e+18, "conduction_bottom_at": "zone-boundary point k = (0, 0, 1.5)", "distance_to_the_next_conduction_band_eV": 0.8, "hole_mass_mₑ": 0.71, "hole_masses_by_direction_mₑ": {"in the ab plane": 0.56, "along c": 1.5}, "hole_density_of_states_mass_mₑ": 1.3, "effective_density_of_valence_states_at_300_K_per_cm3": 3.6e+19, "valence_top_at": "zone-boundary point k = (0, 0, 1.5)", "distance_to_the_next_valence_band_eV": 0.0}, "ground_state": {"method": "r²SCAN+rVV10", "program": "dft", "energy_above_hull_meV_per_atom": 0, "magnetic_order": "none"}, "notes_on_the_results": {"notes": ["Two bands meet at the valence top, to within 5 meV."]}, "run_times": {"this_property": ["r²SCAN+rVV10 single point with band energies (8 atoms, 4×4×4 k-mesh, bands at 32 k-points): 10 s on 4 vCPUs (Intel Xeon).", "r²SCAN+rVV10 single point with band energies, 5 runs (8 atoms, 4×4×4 k-mesh): from 6 s (bands at 254 k-points) to 23 s (bands at 320 k-points) on 16 vCPUs, summing to 55 s.", "BoltzTraP2, band interpolation and Boltzmann transport (8 atoms, 3 bands, 520 irreducible k-points): 15 s on 4 vCPUs (AMD EPYC).", "Together these used 16 vCPU-minutes."]}}